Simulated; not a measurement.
{"formula": "Na5MnZr2F15", "space_group": "Cmcm", "property": "magnetic ordering temperature, exchange couplings and magnons", "method": {"name": "r²SCAN+U (U = 1.7 eV on Mn) fit to collinear orders' energies, with a classical Monte Carlo", "program": "The DFT code and UppASD 6.0.2", "known_error": "On oxides and fluorides with a U it was mostly too low, and came within a quarter of the measured ordering temperature for 7 of 9 in our first test but only 1 of 11 in a second, where it gave 0.1 to 2 times the measured one, and it was far too high for a ferromagnetic iodide."}, "notes": ["These values belong to the calculated collinear order, which may well not be the real one, and another order would have others.", "The couplings are from the energies of collinear orders, with the relaxed crystal held. 12 runs were made, in cells of up to 92 atoms. The k-meshes have 12 to 27 points.", "The Curie–Weiss temperature is much rougher than an ordering temperature, and can have the wrong sign where couplings compete.", "A coupling's neighbours are the number of such pairs that an atom of its first site has, on average.", "With the same couplings, quantum spins S would have mean-field and Curie–Weiss temperatures (S + 1)/S times as large as these classical ones.", "With a U the couplings and magnons may still be too strong. Classical spins order too low, which can hide that in the temperature.", "The remaining notes are on the crystal's structure and ground state.", "In our tests on five chlorides and bromides, the gap in r²SCAN with a U was up to 1.5 eV too narrow. We have tested no fluoride, whose gap may be several eV too narrow.", "r²SCAN+U can choose the wrong magnetic order, or give one to a crystal that really has none."], "caution": "Some of these results are doubtful; see the notes after them.", "structure": {"cell": {"a": 21.013, "b": 7.667, "c": 7.437}, "sites": [["Na", "4a", 0, 0, 0], ["Na", "8e", 0.2601, 0, 0], ["Na", "8g", 0.1231, 0.2542, 0.25], ["Mn", "4b", 0, 0.5, 0], ["Zr", "8g", 0.1355, 0.7823, 0.25], ["F", "4c", 0, 0.388, 0.25], ["F", "8g", 0.0724, 0.9938, 0.25], ["F", "8g", 0.1614, 0.5241, 0.25], ["F", "8g", 0.1951, 0.9919, 0.25], ["F", "16h", 0.0659, 0.2944, 0.5624], ["F", "16h", 0.1841, 0.2386, 0.5132]], "relaxed_in": "r²SCAN+U (U = 1.7 eV on Mn)", "starting_structure": "a measured one from the Crystallography Open Database"}, "values": {"neel_temperature_K": null, "mean_field_temperature_K": 28, "curie_weiss_temperature_K": -28, "model_keeps_the_order": true, "magnon_bandwidth_meV": 2.9, "fastest_magnon_speed_km_per_s": 1.6, "mean_spins_with_what_they_induce_μB": {"Mn": 5.0}, "chief_couplings": [{"pair": "Mn–Mn", "distance_Å": 3.72, "neighbours": 2, "spins": "opposed", "J_meV": -3.65}, {"pair": "Mn–Mn", "distance_Å": 7.44, "neighbours": 2, "spins": "parallel", "J_meV": -0.01}]}, "ground_state": {"method": "r²SCAN+U", "program": "dft", "energy_above_hull_meV_per_atom": 5, "magnetic_order": "antiferromagnetic"}, "notes_on_the_results": {"notes": ["They are fitted to E = −Σ J e·e over pairs of unit vectors, so a positive J favours parallel spins. There are 4 couplings, out to 11.2 Å, which take in those of longer bonds. Of the couplings, 2 are too small to tell from none, and taken as none. The fit misses the energies by 0.00 meV per spin, where those energies span 7.3 meV per spin.", "All of one atom's couplings add up to: Mn +7.29 meV. In such a sum each counts as positive where it favours this order. In the model, parallel spins lie 7.3 meV per spin above this order, with the structure held.", "In the model this order is stable against every small turn, so no spiral, canting or other order lies lower.", "In a classical Monte Carlo (UppASD) it orders at 0.88 K, against 28 K in mean field. Its couplings of over a twentieth of the strongest join the spins only into chains. The Monte Carlo's figure then rests on what little holds the order together, and on the shape of the sample that was simulated, so it isn't given as a value. Whether and where the real crystal orders would also depend on quantum fluctuations and on the anisotropy, which is left out.", "The magnons are from linear spin-wave theory without anisotropy. The long waves' speed in the slowest direction couldn't be settled."]}, "run_times": {"this_property": ["r²SCAN+U single point, 12 runs (spin-polarised): from 18 s (46 atoms, 3×3×3 k-mesh) to 46 s (92 atoms, 12 k-points) on 16 vCPUs (AMD EPYC), summing to 6.5 min.", "UppASD, classical Heisenberg Monte Carlo temperature scan with the model's ground state and spin waves (2 spins and 4 couplings per cell, supercells of some thousands of spins): 36 s on 16 vCPUs (AMD EPYC).", "Together these used 1.9 vCPU-hours."]}}